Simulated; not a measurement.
{"formula": "Ba5MgAg4", "space_group": "P4/mmm", "property": "optical response and colour of a metal", "method": {"name": "r²SCAN", "program": "dft", "known_error": "In our tests on 21 metals, its reflectance near 633 nm missed the measured one by 4 percentage points in the median, but by 19 to 28 in copper, TiN and AuAl₂, and in an earlier test by 38 in VN."}, "notes": ["The spectrum is that of independent particles, without local fields or spin–orbit coupling. The free electrons' damping isn't calculated, but taken as 0.1 eV. The transitions between bands are smeared by 0.1 eV, and their lifetimes, which would smooth peaks and dips, are left out.", "A reflectance is a flat surface's at normal incidence, and the colour is that of its mirror reflection in daylight. They and ε are means over polarisations. The film is free-standing and has that mean ε, and the sunlight is AM1.5G. The sphere is far smaller than the wavelength, and a value for a range is a mean over photon energy. The dip is the lowest clear local minimum from 390 to 750 nm, and its place is only rough.", "r²SCAN puts the filled d bands of Ag too high, so any transitions from them begin too low, in a true metal by some tenths of an eV.", "The lowest plasmon is taken as the first energy at which ε₁ rises through zero with an ε₂ under 2, or under 5 if that zero is sharp. The strongest peak of energy loss can lie far higher."], "values": {"unscreened_plasma_energy_of_free_electrons_eV": 3.84, "polarisation_of_plasmon_and_onset": "none, as they are those of the mean ε", "lowest_plasmon_eV": 6.68, "interband_onset_eV": null, "reflectance_percent": {"450 nm": 53, "550 nm": 37, "633 nm": 27, "650 nm": 26}, "permittivity_at_633_nm": {"ε1": 3.8, "ε2": 6.1}, "dip_in_reflectance": {"wavelength_nm": 660, "reflectance_percent": 26}, "interband_ε2": {"0.5 eV": 26, "0.75 eV": 8.3, "1 eV": 6.5, "1.25 eV": 6.6, "1.5 eV": 6.1, "2 eV": 6.5, "3 eV": 7.8, "5 eV": 3.9}, "colour_CIELAB": {"L*": 67, "a*": -4, "b*": -17, "C*": 17}, "sunlight_absorbed_by_an_opaque_piece_percent": 48, "daylight_through_a_10_nm_film_percent": 40, "width_of_hyperbolic_range_eV": 0.0, "absorption_of_a_small_sphere_in_water_um2_per_um3": {"400 to 700 nm": 21, "700 to 1350 nm": 17}, "mean_interband_ε2_from_800_to_2500_nm": 8.5}, "structure": {"cell": {"a": 4.112, "c": 20.97}, "sites": [["Ba", "1a", 0, 0, 0], ["Ba", "2g", 0, 0, 0.1932], ["Ba", "2g", 0, 0, 0.3853], ["Mg", "1d", 0.5, 0.5, 0.5], ["Ag", "2h", 0.5, 0.5, 0.0966], ["Ag", "2h", 0.5, 0.5, 0.291]], "relaxed_in": "r²SCAN", "starting_structure": "a calculated one from the Alexandria database"}, "ground_state": {"method": "r²SCAN", "program": "dft", "energy_above_hull_meV_per_atom": 42, "magnetic_order": "none"}, "notes_on_the_results": {"notes": ["The mean ε₁ first rises through zero at 1.72 eV, but with an ε₂ of 5.2 that is too damped to count as a plasmon. The lowest zero that is sharp, or has little loss, is the plasmon at 6.68 eV. By axis, the lowest plasmons are: 6.73 eV (a zero at 1.71 eV is too damped) across c and 6.64 eV (a zero at 1.76 eV is too damped) along c.", "Up to 8 eV, the mean ε₂ of the transitions between bands has local peaks of 14 at 2.6 eV, 3.9 at 5.0 eV and 2.0 at 7.0 eV. It is already over 1 at 0.3 eV, the lowest energy that is looked at, so no onset is given. A clear window, in which it stays under 1 just above the plasmon, is looked for only where the plasmon lies under 5 eV.", "Between 0.5 and 5 eV, a small sphere of it in water absorbs with its most prominent peak at 4.15 eV, where its cross-section for each volume is 102 μm² per μm³ and ε is −1.7 + 3.2i for the polarisation that absorbs most. The sphere's plasmon needs ε₁ near −3.5 and a small ε₂.", "From 6.65 eV to 6.73 eV, ε₁ is negative for one polarisation and positive for another, and that is the widest of several such stretches. But to count as hyperbolic it has to be larger in size than ε₂ in both, and no such range is 0.05 eV wide. Within that stretch it comes nearest at 6.67 eV, where ε is −0.06 + 1.5i across c and 0.07 + 1.3i along c."]}, "run_times": {"this_property": ["r²SCAN single point with independent-particle optics (10 atoms, 256 k-points, 128-point k-mesh for the optics, 191 bands, k·p interpolation between the k-points): 2.5 min on 4 vCPUs (AMD EPYC)."]}}